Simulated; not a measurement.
{"formula": "YSc2ZrAs4", "space_group": "P2/m", "property": "optical response and colour of a metal", "method": {"name": "r²SCAN", "program": "dft", "known_error": "In our tests on 21 metals, its reflectance near 633 nm missed the measured one by 4 percentage points in the median, but by 19 to 28 in copper, TiN and AuAl₂, and in an earlier test by 38 in VN."}, "notes": ["The spectrum is that of independent particles, without local fields or spin–orbit coupling. The free electrons' damping isn't calculated, but taken as 0.1 eV. The transitions between bands are smeared by 0.1 eV, and their lifetimes, which would smooth peaks and dips, are left out.", "A reflectance is a flat surface's at normal incidence, and the colour is that of its mirror reflection in daylight. They and ε are means over polarisations. The film is free-standing and has that mean ε, and the sunlight is AM1.5G. The sphere is far smaller than the wavelength, and a value for a range is a mean over photon energy.", "The lowest plasmon is taken as the first energy at which ε₁ rises through zero with an ε₂ under 2, or under 5 if that zero is sharp. The strongest peak of energy loss can lie far higher. Over 8 eV ε₁ often grazes zero, so the plasmon can be many eV wide, and another zero could have counted. Its energy hasn't been tested against measurement."], "values": {"unscreened_plasma_energy_of_free_electrons_eV": 3.91, "least_unscreened_plasma_energy_over_polarisations_eV": 3.85, "polarisation_of_plasmon_and_onset": "none, as they are those of the mean ε", "lowest_plasmon_eV": 17.26, "interband_onset_eV": null, "reflectance_percent": {"450 nm": 41, "550 nm": 41, "633 nm": 38, "650 nm": 37}, "permittivity_at_633_nm": {"ε1": 9.9, "ε2": 10}, "interband_ε2": {"0.5 eV": 3.6, "0.75 eV": 5.4, "1 eV": 7.4, "1.25 eV": 8.7, "1.5 eV": 9.1, "2 eV": 11, "3 eV": 11, "5 eV": 8.6}, "colour_CIELAB": {"L*": 70, "a*": -2, "b*": -1, "C*": 3}, "sunlight_absorbed_by_an_opaque_piece_percent": 59, "daylight_through_a_10_nm_film_percent": 33, "width_of_hyperbolic_range_eV": 0.0, "absorption_of_a_small_sphere_in_water_um2_per_um3": {"400 to 700 nm": 12, "700 to 1350 nm": 7.4}, "mean_interband_ε2_from_800_to_2500_nm": 7.1}, "structure": {"cell": {"a": 6.781, "b": 3.925, "c": 6.807, "beta": 109.36}, "sites": [["Y", "1a", 0, 0, 0], ["Sc", "1e", 0.5, 0.5, 0], ["Sc", "1g", 0.5, 0, 0.5], ["Zr", "1f", 0, 0.5, 0.5], ["As", "2m", 0.2551, 0, 0.7447], ["As", "2n", 0.2601, 0.5, 0.2608]], "relaxed_in": "r²SCAN", "starting_structure": "a calculated one from the Alexandria database"}, "ground_state": {"method": "r²SCAN", "program": "dft", "energy_above_hull_meV_per_atom": 20, "magnetic_order": "none"}, "notes_on_the_results": {"notes": ["The free electrons' plasma energy is 3.91 eV (3.9 at 29° from a, 3.9 along b and 3.9 at 48° from c). The mean ε₁ first rises through zero at 0.92 eV, but with an ε₂ of 8.4 that is too damped to count as a plasmon. The lowest zero that is sharp, or has little loss, is the plasmon at 17.26 eV.", "Up to 8 eV, the mean ε₂ of the transitions between bands has a local peak of 14 at 2.5 eV. It is already over 1 at 0.3 eV, the lowest energy that is looked at, so no onset is given. A clear window, in which it stays under 1 just above the plasmon, is looked for only where the plasmon lies under 5 eV.", "Between 0.5 and 5 eV, a small sphere of it in water absorbs with its most prominent peak at 0.85 eV, where its cross-section for each volume is 11 μm² per μm³ and ε is −2.8 + 7.7i for the polarisation that absorbs most. By 5 eV that cross-section has risen further, to 52. The sphere's plasmon needs ε₁ near −3.5 and a small ε₂.", "From 5.09 eV to 5.60 eV, ε₁ is negative for one polarisation and positive for another, and that is the widest of several such stretches. But to count as hyperbolic it has to be larger in size than ε₂ in both, and no such range is 0.05 eV wide. Within that stretch it comes nearest at 5.36 eV, where ε is −0.35 + 8.4i along b and 0.92 + 8.6i at 17° from c."]}, "run_times": {"this_property": ["r²SCAN single point with independent-particle optics (8 atoms, 336 k-points, 84-point k-mesh for the optics, 123 bands, k·p interpolation between the k-points): 92 s on 4 vCPUs (AMD EPYC)."]}}